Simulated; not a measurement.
{"series": "H beside an impurity on one N site of GaN (at N101) in a stack of SiO₂ on the polar faces of GaN, by the impurity", "what_changes": "the impurity", "about": "These values are gathered from the members' own records, and the series may have further members that aren't given here. A pair of members is compared in the methods that have both. The methods disagree on it if two put it in opposite orders, each by more than any stated margin, and it's otherwise too close to tell if one is within that margin. Signs are counted likewise. A percentage is null where the mean size is within the margin. Agreement between methods doesn't show that they're right.", "quantities": [{"quantity": "the binding energy against the free atoms or radicals, in eV, with the Fermi level at mid-gap in GaN", "methods_and_checks": ["Plane-wave PAW DFT, with waves that fade out about a cutoff of 510 eV and end at 561, the one k-point (¼, ¼, ¼) and 0.01 eV of Gaussian smearing. The meta-GGA r²SCAN and the screened hybrid HSE06 each relaxed all the atoms, at a fixed lattice. The learned potential PET-MAD proposed the forms. Each defect is in its lowest held charge, and a group such as OH is whole unless a note says otherwise. A layer's band edges are calculated apart, in the same functional on a k-mesh, and lined up by the potential at its inner atoms. They are the bulk material's, and lack a thin layer's confinement, though a monolayer's are those of the lone sheet. A crystal's have r²SCAN's shift from spin–orbit coupling, which nothing else has, and a glass's lie in the tails of its bands. Against 10 measured activation energies of H₂'s reaction with dangling bonds and of the H's loss, with zero-point terms, HSE06 was 0.35 eV off on average (16% of their size). That missed our marks, but beat predicting no change between like cases. The others' mean misses were: HISS 0.36 eV (17%), r²SCAN 0.39 eV (18%). At the Si and Ge of a channel, its barriers counted from H₂ in the gas were on average 0.33 eV too low (21%), and its energies to free an H atom 0.48 eV too high (18%). Some of the measured barriers count from H₂ dissolved in the oxide, which could move that first error by 0.1 eV (6%) either way. Those are all in Si, SiGe, SiC or SiO₂, and no other material's, passivant's or step's energy was checked. r²SCAN's anharmonic X–H stretches were on average 2.6% from 12 measured ones, some of them on free surfaces. That failed our check, as it did no better between like cases than predicting no change. Against 10 measured levels of dangling bonds at Si and SiC under SiO₂, HSE06 was 0.58 eV off on average (28% of the gap). That failed our check, as it did no better between like cases than predicting no change. On Si its +1/0 levels were on average 0.31 eV too low (28%), and its 0/−1 levels 0.13 eV too high (12%). On SiC those of a C adatom over a second-layer C, which may not be the measured centre, were 2.01 eV too high (62%). On the hollow site, which was tried afterwards, its +1/0 level was 0.43 eV too low (13%), and its 0/−1 level 0.92 eV too high (28%). Against 46 measured levels of main-group defects in bulk crystals, placed in the middle of such stacks' channels, HSE06 gave a value for 43, and was 0.13 eV off on average (7% of the gap). That missed our marks, but beat predicting no change between like cases. Against 24 measured levels of transition metals placed likewise, HSE06 was 0.18 eV off on average (13% of the gap). That passed our check. Against 9 measured levels in insulators, which are less surely assigned, HSE06 gave a value for 7, and was 0.54 eV off on average (8% of the insulator's calculated gap), mostly too low. That missed our marks, but beat predicting no change between like cases. Against 36 measured valence offsets at insulators, HSE06 was 0.73 eV off on average (36% of their size), mostly too low. That missed our marks, but beat predicting no change between like cases. HSE06's isotropic hyperfine couplings were a median of 22% from 9 measured ones. That missed our marks, but beat predicting no change between like cases. For SiO₂ on the polar faces of GaN, the HSE06 barrier for holes from GaN into amorphous SiO₂, at its (0001) face, is 1.16 eV (53%) under the median of 4 laboratories' measurements, which span 1.4 eV. For SiO₂ on the polar faces of GaN, the HSE06 barrier for holes from GaN into amorphous SiO₂, at its (000-1) face, is 1.60 eV (60%) under the median of 2 laboratories' measurements, which span 1.1 eV. For SiO₂ on the polar faces of GaN, the HSE06 barrier for electrons from GaN into amorphous SiO₂, at its (0001) face, is 0.31 eV (11%) over one laboratory's measurement. For SiO₂ on the polar faces of GaN, the HSE06 barrier for electrons from GaN into amorphous SiO₂, at its (000-1) face, is 1.10 eV (52%) over one laboratory's measurement."], "members": [{"member": "C", "note": "At mid-gap HSE06 has the charge −1 when bare, and 0 with the passivant.", "HSE06": 2.66, "HISS": 2.61, "r²SCAN": 2.55}, {"member": "F", "note": "At mid-gap HSE06 has the charge +2 when bare, and +1 with the passivant. With the passivant: In charge +2 the atoms ended in different forms in HSE06 and r²SCAN, so part of their difference is one of structure.", "HSE06": 1.7, "HISS": 1.73, "r²SCAN": 1.96}, {"member": "O", "note": "At mid-gap HSE06 has the charge +1 when bare, and +2 with the passivant. ", "HSE06": 1.37, "HISS": 1.36}, {"member": "S", "note": "At mid-gap HSE06 has the charge +1 when bare, and +2 with the passivant. "}]}, {"quantity": "the energy that passivation takes up, in eV, with atoms exchanged with their elements and the Fermi level at mid-gap in GaN", "methods_and_checks": ["Plane-wave PAW DFT, with waves that fade out about a cutoff of 510 eV and end at 561, the one k-point (¼, ¼, ¼) and 0.01 eV of Gaussian smearing. The meta-GGA r²SCAN and the screened hybrid HSE06 each relaxed all the atoms, at a fixed lattice. The learned potential PET-MAD proposed the forms. Each defect is in its lowest held charge, and a group such as OH is whole unless a note says otherwise. A layer's band edges are calculated apart, in the same functional on a k-mesh, and lined up by the potential at its inner atoms. They are the bulk material's, and lack a thin layer's confinement, though a monolayer's are those of the lone sheet. A crystal's have r²SCAN's shift from spin–orbit coupling, which nothing else has, and a glass's lie in the tails of its bands. Against 10 measured activation energies of H₂'s reaction with dangling bonds and of the H's loss, with zero-point terms, HSE06 was 0.35 eV off on average (16% of their size). That missed our marks, but beat predicting no change between like cases. The others' mean misses were: HISS 0.36 eV (17%), r²SCAN 0.39 eV (18%). At the Si and Ge of a channel, its barriers counted from H₂ in the gas were on average 0.33 eV too low (21%), and its energies to free an H atom 0.48 eV too high (18%). Some of the measured barriers count from H₂ dissolved in the oxide, which could move that first error by 0.1 eV (6%) either way. Those are all in Si, SiGe, SiC or SiO₂, and no other material's, passivant's or step's energy was checked. r²SCAN's anharmonic X–H stretches were on average 2.6% from 12 measured ones, some of them on free surfaces. That failed our check, as it did no better between like cases than predicting no change. Against 10 measured levels of dangling bonds at Si and SiC under SiO₂, HSE06 was 0.58 eV off on average (28% of the gap). That failed our check, as it did no better between like cases than predicting no change. On Si its +1/0 levels were on average 0.31 eV too low (28%), and its 0/−1 levels 0.13 eV too high (12%). On SiC those of a C adatom over a second-layer C, which may not be the measured centre, were 2.01 eV too high (62%). On the hollow site, which was tried afterwards, its +1/0 level was 0.43 eV too low (13%), and its 0/−1 level 0.92 eV too high (28%). Against 46 measured levels of main-group defects in bulk crystals, placed in the middle of such stacks' channels, HSE06 gave a value for 43, and was 0.13 eV off on average (7% of the gap). That missed our marks, but beat predicting no change between like cases. Against 24 measured levels of transition metals placed likewise, HSE06 was 0.18 eV off on average (13% of the gap). That passed our check. Against 9 measured levels in insulators, which are less surely assigned, HSE06 gave a value for 7, and was 0.54 eV off on average (8% of the insulator's calculated gap), mostly too low. That missed our marks, but beat predicting no change between like cases. Against 36 measured valence offsets at insulators, HSE06 was 0.73 eV off on average (36% of their size), mostly too low. That missed our marks, but beat predicting no change between like cases. HSE06's isotropic hyperfine couplings were a median of 22% from 9 measured ones. That missed our marks, but beat predicting no change between like cases. For SiO₂ on the polar faces of GaN, the HSE06 barrier for holes from GaN into amorphous SiO₂, at its (0001) face, is 1.16 eV (53%) under the median of 4 laboratories' measurements, which span 1.4 eV. For SiO₂ on the polar faces of GaN, the HSE06 barrier for holes from GaN into amorphous SiO₂, at its (000-1) face, is 1.60 eV (60%) under the median of 2 laboratories' measurements, which span 1.1 eV. For SiO₂ on the polar faces of GaN, the HSE06 barrier for electrons from GaN into amorphous SiO₂, at its (0001) face, is 0.31 eV (11%) over one laboratory's measurement. For SiO₂ on the polar faces of GaN, the HSE06 barrier for electrons from GaN into amorphous SiO₂, at its (000-1) face, is 1.10 eV (52%) over one laboratory's measurement."], "members": [{"member": "C", "note": "At mid-gap HSE06 has the charge −1 when bare, and 0 with the passivant.", "HSE06": -0.39, "HISS": -0.35, "r²SCAN": -0.22}, {"member": "F", "note": "At mid-gap HSE06 has the charge +2 when bare, and +1 with the passivant. With the passivant: In charge +2 the atoms ended in different forms in HSE06 and r²SCAN, so part of their difference is one of structure.", "HSE06": 0.57, "HISS": 0.53, "r²SCAN": 0.38}, {"member": "O", "note": "At mid-gap HSE06 has the charge +1 when bare, and +2 with the passivant. ", "HSE06": 0.89, "HISS": 0.91}, {"member": "S", "note": "At mid-gap HSE06 has the charge +1 when bare, and +2 with the passivant. "}]}, {"quantity": "the level +1/0 with the passivant, in eV over the valence edge of GaN", "methods_and_checks": ["Plane-wave PAW DFT, with waves that fade out about a cutoff of 510 eV and end at 561, the one k-point (¼, ¼, ¼) and 0.01 eV of Gaussian smearing. The meta-GGA r²SCAN and the screened hybrid HSE06 each relaxed all the atoms, at a fixed lattice. The learned potential PET-MAD proposed the forms. Each defect is in its lowest held charge, and a group such as OH is whole unless a note says otherwise. A layer's band edges are calculated apart, in the same functional on a k-mesh, and lined up by the potential at its inner atoms. They are the bulk material's, and lack a thin layer's confinement, though a monolayer's are those of the lone sheet. A crystal's have r²SCAN's shift from spin–orbit coupling, which nothing else has, and a glass's lie in the tails of its bands. Against 10 measured activation energies of H₂'s reaction with dangling bonds and of the H's loss, with zero-point terms, HSE06 was 0.35 eV off on average (16% of their size). That missed our marks, but beat predicting no change between like cases. The others' mean misses were: HISS 0.36 eV (17%), r²SCAN 0.39 eV (18%). At the Si and Ge of a channel, its barriers counted from H₂ in the gas were on average 0.33 eV too low (21%), and its energies to free an H atom 0.48 eV too high (18%). Some of the measured barriers count from H₂ dissolved in the oxide, which could move that first error by 0.1 eV (6%) either way. Those are all in Si, SiGe, SiC or SiO₂, and no other material's, passivant's or step's energy was checked. r²SCAN's anharmonic X–H stretches were on average 2.6% from 12 measured ones, some of them on free surfaces. That failed our check, as it did no better between like cases than predicting no change. Against 10 measured levels of dangling bonds at Si and SiC under SiO₂, HSE06 was 0.58 eV off on average (28% of the gap). That failed our check, as it did no better between like cases than predicting no change. On Si its +1/0 levels were on average 0.31 eV too low (28%), and its 0/−1 levels 0.13 eV too high (12%). On SiC those of a C adatom over a second-layer C, which may not be the measured centre, were 2.01 eV too high (62%). On the hollow site, which was tried afterwards, its +1/0 level was 0.43 eV too low (13%), and its 0/−1 level 0.92 eV too high (28%). Against 46 measured levels of main-group defects in bulk crystals, placed in the middle of such stacks' channels, HSE06 gave a value for 43, and was 0.13 eV off on average (7% of the gap). That missed our marks, but beat predicting no change between like cases. Against 24 measured levels of transition metals placed likewise, HSE06 was 0.18 eV off on average (13% of the gap). That passed our check. Against 9 measured levels in insulators, which are less surely assigned, HSE06 gave a value for 7, and was 0.54 eV off on average (8% of the insulator's calculated gap), mostly too low. That missed our marks, but beat predicting no change between like cases. Against 36 measured valence offsets at insulators, HSE06 was 0.73 eV off on average (36% of their size), mostly too low. That missed our marks, but beat predicting no change between like cases. HSE06's isotropic hyperfine couplings were a median of 22% from 9 measured ones. That missed our marks, but beat predicting no change between like cases. For SiO₂ on the polar faces of GaN, the HSE06 barrier for holes from GaN into amorphous SiO₂, at its (0001) face, is 1.16 eV (53%) under the median of 4 laboratories' measurements, which span 1.4 eV. For SiO₂ on the polar faces of GaN, the HSE06 barrier for holes from GaN into amorphous SiO₂, at its (000-1) face, is 1.60 eV (60%) under the median of 2 laboratories' measurements, which span 1.1 eV. For SiO₂ on the polar faces of GaN, the HSE06 barrier for electrons from GaN into amorphous SiO₂, at its (0001) face, is 0.31 eV (11%) over one laboratory's measurement. For SiO₂ on the polar faces of GaN, the HSE06 barrier for electrons from GaN into amorphous SiO₂, at its (000-1) face, is 1.10 eV (52%) over one laboratory's measurement."], "members": [{"member": "C", "HSE06": 0.0, "HISS": 0.25, "TASK": -0.33, "r²SCAN": -0.22}, {"member": "O", "note": "In HSE06 these two charges are never the lowest together. ", "HSE06": 2.71, "HISS": 3.14, "TASK": 2.34}, {"member": "S", "note": "In HSE06 these two charges are never the lowest together. ", "HSE06": 1.99, "HISS": 2.4, "TASK": 1.49, "r²SCAN": 1.42}], "agreement": {"margin": 0.05, "HISS against HSE06": {"on_each_member's_sign": {"agree": 2, "disagree": 0, "too_close_to_tell": 1}, "on_each_pair's_order": {"agree": 3, "disagree": 0}, "mean_difference": 0.363, "mean_absolute_difference_as_percent_of_the_mean_size": 23.2, "mean_absolute_difference_in_changes_between_members_as_percent_of_their_mean_size": 6.6}, "TASK against HSE06": {"on_each_member's_sign": {"agree": 2, "disagree": 0, "too_close_to_tell": 1}, "on_each_pair's_order": {"agree": 3, "disagree": 0}, "mean_difference": -0.4, "mean_absolute_difference_as_percent_of_the_mean_size": 25.5, "mean_absolute_difference_in_changes_between_members_as_percent_of_their_mean_size": 6.3}, "r²SCAN against HSE06": {"on_each_member's_sign": {"agree": 1, "disagree": 0, "too_close_to_tell": 1}, "on_each_pair's_order": {"agree": 1, "disagree": 0}, "mean_difference": -0.395, "mean_absolute_difference_as_percent_of_the_mean_size": 39.7, "mean_absolute_difference_in_changes_between_members_as_percent_of_their_mean_size": 17.6}}}, {"quantity": "the level +2/+1 with the passivant, in eV over the valence edge of GaN", "methods_and_checks": ["Plane-wave PAW DFT, with waves that fade out about a cutoff of 510 eV and end at 561, the one k-point (¼, ¼, ¼) and 0.01 eV of Gaussian smearing. The meta-GGA r²SCAN and the screened hybrid HSE06 each relaxed all the atoms, at a fixed lattice. The learned potential PET-MAD proposed the forms. Each defect is in its lowest held charge, and a group such as OH is whole unless a note says otherwise. A layer's band edges are calculated apart, in the same functional on a k-mesh, and lined up by the potential at its inner atoms. They are the bulk material's, and lack a thin layer's confinement, though a monolayer's are those of the lone sheet. A crystal's have r²SCAN's shift from spin–orbit coupling, which nothing else has, and a glass's lie in the tails of its bands. Against 10 measured activation energies of H₂'s reaction with dangling bonds and of the H's loss, with zero-point terms, HSE06 was 0.35 eV off on average (16% of their size). That missed our marks, but beat predicting no change between like cases. The others' mean misses were: HISS 0.36 eV (17%), r²SCAN 0.39 eV (18%). At the Si and Ge of a channel, its barriers counted from H₂ in the gas were on average 0.33 eV too low (21%), and its energies to free an H atom 0.48 eV too high (18%). Some of the measured barriers count from H₂ dissolved in the oxide, which could move that first error by 0.1 eV (6%) either way. Those are all in Si, SiGe, SiC or SiO₂, and no other material's, passivant's or step's energy was checked. r²SCAN's anharmonic X–H stretches were on average 2.6% from 12 measured ones, some of them on free surfaces. That failed our check, as it did no better between like cases than predicting no change. Against 10 measured levels of dangling bonds at Si and SiC under SiO₂, HSE06 was 0.58 eV off on average (28% of the gap). That failed our check, as it did no better between like cases than predicting no change. On Si its +1/0 levels were on average 0.31 eV too low (28%), and its 0/−1 levels 0.13 eV too high (12%). On SiC those of a C adatom over a second-layer C, which may not be the measured centre, were 2.01 eV too high (62%). On the hollow site, which was tried afterwards, its +1/0 level was 0.43 eV too low (13%), and its 0/−1 level 0.92 eV too high (28%). Against 46 measured levels of main-group defects in bulk crystals, placed in the middle of such stacks' channels, HSE06 gave a value for 43, and was 0.13 eV off on average (7% of the gap). That missed our marks, but beat predicting no change between like cases. Against 24 measured levels of transition metals placed likewise, HSE06 was 0.18 eV off on average (13% of the gap). That passed our check. Against 9 measured levels in insulators, which are less surely assigned, HSE06 gave a value for 7, and was 0.54 eV off on average (8% of the insulator's calculated gap), mostly too low. That missed our marks, but beat predicting no change between like cases. Against 36 measured valence offsets at insulators, HSE06 was 0.73 eV off on average (36% of their size), mostly too low. That missed our marks, but beat predicting no change between like cases. HSE06's isotropic hyperfine couplings were a median of 22% from 9 measured ones. That missed our marks, but beat predicting no change between like cases. For SiO₂ on the polar faces of GaN, the HSE06 barrier for holes from GaN into amorphous SiO₂, at its (0001) face, is 1.16 eV (53%) under the median of 4 laboratories' measurements, which span 1.4 eV. For SiO₂ on the polar faces of GaN, the HSE06 barrier for holes from GaN into amorphous SiO₂, at its (000-1) face, is 1.60 eV (60%) under the median of 2 laboratories' measurements, which span 1.1 eV. For SiO₂ on the polar faces of GaN, the HSE06 barrier for electrons from GaN into amorphous SiO₂, at its (0001) face, is 0.31 eV (11%) over one laboratory's measurement. For SiO₂ on the polar faces of GaN, the HSE06 barrier for electrons from GaN into amorphous SiO₂, at its (000-1) face, is 1.10 eV (52%) over one laboratory's measurement."], "members": [{"member": "F", "note": "In HSE06 these two charges are never the lowest together. With the passivant: In charge +2 the atoms ended in different forms in HSE06 and r²SCAN, so part of their difference is one of structure.", "HSE06": 0.06, "HISS": 0.3, "TASK": -0.53, "r²SCAN": -0.49}, {"member": "O", "note": "In HSE06 these two charges are never the lowest together. ", "HSE06": 2.81, "HISS": 3.3, "TASK": 2.25}, {"member": "S", "note": "In HSE06 these two charges are never the lowest together. ", "HSE06": 3.27, "HISS": 3.79, "TASK": 2.87, "r²SCAN": 2.65}], "agreement": {"margin": 0.05, "HISS against HSE06": {"on_each_member's_sign": {"agree": 3, "disagree": 0}, "on_each_pair's_order": {"agree": 3, "disagree": 0}, "mean_difference": 0.417, "mean_absolute_difference_as_percent_of_the_mean_size": 20.4, "mean_absolute_difference_in_changes_between_members_as_percent_of_their_mean_size": 8.7}, "TASK against HSE06": {"on_each_member's_sign": {"agree": 2, "disagree": 1}, "on_each_pair's_order": {"agree": 3, "disagree": 0}, "mean_difference": -0.517, "mean_absolute_difference_as_percent_of_the_mean_size": 25.2, "mean_absolute_difference_in_changes_between_members_as_percent_of_their_mean_size": 5.9}, "r²SCAN against HSE06": {"on_each_member's_sign": {"agree": 1, "disagree": 1}, "on_each_pair's_order": {"agree": 1, "disagree": 0}, "mean_difference": -0.585, "mean_absolute_difference_as_percent_of_the_mean_size": 35.1, "mean_absolute_difference_in_changes_between_members_as_percent_of_their_mean_size": 2.2}}}, {"quantity": "the level +2/0 with the passivant, in eV over the valence edge of GaN", "methods_and_checks": ["Plane-wave PAW DFT, with waves that fade out about a cutoff of 510 eV and end at 561, the one k-point (¼, ¼, ¼) and 0.01 eV of Gaussian smearing. The meta-GGA r²SCAN and the screened hybrid HSE06 each relaxed all the atoms, at a fixed lattice. The learned potential PET-MAD proposed the forms. Each defect is in its lowest held charge, and a group such as OH is whole unless a note says otherwise. A layer's band edges are calculated apart, in the same functional on a k-mesh, and lined up by the potential at its inner atoms. They are the bulk material's, and lack a thin layer's confinement, though a monolayer's are those of the lone sheet. A crystal's have r²SCAN's shift from spin–orbit coupling, which nothing else has, and a glass's lie in the tails of its bands. Against 10 measured activation energies of H₂'s reaction with dangling bonds and of the H's loss, with zero-point terms, HSE06 was 0.35 eV off on average (16% of their size). That missed our marks, but beat predicting no change between like cases. The others' mean misses were: HISS 0.36 eV (17%), r²SCAN 0.39 eV (18%). At the Si and Ge of a channel, its barriers counted from H₂ in the gas were on average 0.33 eV too low (21%), and its energies to free an H atom 0.48 eV too high (18%). Some of the measured barriers count from H₂ dissolved in the oxide, which could move that first error by 0.1 eV (6%) either way. Those are all in Si, SiGe, SiC or SiO₂, and no other material's, passivant's or step's energy was checked. r²SCAN's anharmonic X–H stretches were on average 2.6% from 12 measured ones, some of them on free surfaces. That failed our check, as it did no better between like cases than predicting no change. Against 10 measured levels of dangling bonds at Si and SiC under SiO₂, HSE06 was 0.58 eV off on average (28% of the gap). That failed our check, as it did no better between like cases than predicting no change. On Si its +1/0 levels were on average 0.31 eV too low (28%), and its 0/−1 levels 0.13 eV too high (12%). On SiC those of a C adatom over a second-layer C, which may not be the measured centre, were 2.01 eV too high (62%). On the hollow site, which was tried afterwards, its +1/0 level was 0.43 eV too low (13%), and its 0/−1 level 0.92 eV too high (28%). Against 46 measured levels of main-group defects in bulk crystals, placed in the middle of such stacks' channels, HSE06 gave a value for 43, and was 0.13 eV off on average (7% of the gap). That missed our marks, but beat predicting no change between like cases. Against 24 measured levels of transition metals placed likewise, HSE06 was 0.18 eV off on average (13% of the gap). That passed our check. Against 9 measured levels in insulators, which are less surely assigned, HSE06 gave a value for 7, and was 0.54 eV off on average (8% of the insulator's calculated gap), mostly too low. That missed our marks, but beat predicting no change between like cases. Against 36 measured valence offsets at insulators, HSE06 was 0.73 eV off on average (36% of their size), mostly too low. That missed our marks, but beat predicting no change between like cases. HSE06's isotropic hyperfine couplings were a median of 22% from 9 measured ones. That missed our marks, but beat predicting no change between like cases. For SiO₂ on the polar faces of GaN, the HSE06 barrier for holes from GaN into amorphous SiO₂, at its (0001) face, is 1.16 eV (53%) under the median of 4 laboratories' measurements, which span 1.4 eV. For SiO₂ on the polar faces of GaN, the HSE06 barrier for holes from GaN into amorphous SiO₂, at its (000-1) face, is 1.60 eV (60%) under the median of 2 laboratories' measurements, which span 1.1 eV. For SiO₂ on the polar faces of GaN, the HSE06 barrier for electrons from GaN into amorphous SiO₂, at its (0001) face, is 0.31 eV (11%) over one laboratory's measurement. For SiO₂ on the polar faces of GaN, the HSE06 barrier for electrons from GaN into amorphous SiO₂, at its (000-1) face, is 1.10 eV (52%) over one laboratory's measurement."], "members": [{"member": "O", "HSE06": 2.76, "HISS": 3.22, "TASK": 2.29}, {"member": "S", "HSE06": 2.63, "HISS": 3.09, "TASK": 2.18, "r²SCAN": 2.03}], "agreement": {"margin": 0.05, "HISS against HSE06": {"on_each_member's_sign": {"agree": 2, "disagree": 0}, "on_each_pair's_order": {"agree": 1, "disagree": 0}, "mean_difference": 0.46, "mean_absolute_difference_as_percent_of_the_mean_size": 17.1, "mean_absolute_difference_in_changes_between_members_as_percent_of_their_mean_size": 0.0}, "TASK against HSE06": {"on_each_member's_sign": {"agree": 2, "disagree": 0}, "on_each_pair's_order": {"agree": 1, "disagree": 0}, "mean_difference": -0.46, "mean_absolute_difference_as_percent_of_the_mean_size": 17.1, "mean_absolute_difference_in_changes_between_members_as_percent_of_their_mean_size": 15.4}}}]}